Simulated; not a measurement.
{"formula": "LaNi12B6", "space_group": "Cmc2_1", "property": "relaxed structure and ground state", "method": {"name": "r²SCAN+D4", "program": "dft", "in_general": "The crystal is relaxed with density functional theory in a plane-wave PAW code, using r²SCAN+D4, with spin. That is r²SCAN, a meta-GGA functional, with the D4 correction for dispersion forces. DFT starts from a learned potential's guess (PET-MAD or PET-OMat) where that lies near the starting structure, and from the starting structure too where the guess goes far. A few collinear magnetic orders are tried wherever a moment survives, and the relaxation keeps the starting symmetry unless such an order lowers it. All this is at 0 K, for perfectly ordered crystals, without zero-point energy, spin–orbit coupling or a Hubbard U. D4 adds an attraction between pairs of atoms, whose strength goes by their elements, their numbers of neighbours and their estimated charges, and a term for triples. For many elements the pairs' strength can change abruptly with the number of neighbours, which put steps of up to 40 meV per atom in the energies of their measured crystals as we scaled the cells. Such steps turned up with Be, Na, Mg, K, Ca, Cr, Mn, Fe, Co, Ni, Rb, Sr, Tc, Ru, Pd, In, Sn, Cs, Ba, Eu, Re, Os, Tl and Pb, though seldom with some of them. Smaller ones, of up to about 7 meV per atom, also turned up with some of the other elements, most often Mo and W."}, "notes": ["The dispersion term of r²SCAN+D4 can change abruptly with an atom's number of neighbours. As we scaled measured crystals' cells, this put steps of up to 12 meV per atom in the energies of some with Ni. We didn't check this crystal or its elements' references for such a step. One could make its cell and energy wrong."], "structure": {"cell": {"a": 9.509, "b": 7.328, "c": 10.964}, "sites": [["La", "4a", 0, 0.1675, -0.0008], ["Ni", "4a", 0, 0.2241, 0.3992], ["Ni", "4a", 0, 0.4297, 0.584], ["Ni", "8b", 0.1337, 0.0129, 0.2434], ["Ni", "8b", 0.1331, 0.3285, 0.7636], ["Ni", "8b", 0.1327, 0.3418, 0.225], ["Ni", "8b", 0.1816, 0.1887, 0.5623], ["Ni", "8b", 0.19, 0.4655, 0.4321], ["B", "4a", 0, 0.164, 0.6678], ["B", "4a", 0, 0.4861, 0.3373], ["B", "8b", 0.2057, 0.191, 0.3779], ["B", "8b", 0.2132, 0.464, 0.613]], "relaxed_in": "r²SCAN+D4", "starting_structure": "a measured one from the Crystallography Open Database", "before_relaxation": {"space_group": "Cmc2_1", "cell": {"a": 9.598, "b": 7.414, "c": 11.075}, "sites": [["La", "4a", 0, 0.1672, 0], ["Ni", "4a", 0, 0.2219, 0.3993], ["Ni", "4a", 0, 0.4324, 0.5837], ["Ni", "8b", 0.1322, 0.0126, 0.2455], ["Ni", "8b", 0.1316, 0.3267, 0.7647], ["Ni", "8b", 0.133, 0.3425, 0.225], ["Ni", "8b", 0.182, 0.1872, 0.5621], ["Ni", "8b", 0.1919, 0.4661, 0.4317], ["B", "4a", 0, 0.167, 0.667], ["B", "4a", 0, 0.486, 0.34], ["B", "8b", 0.205, 0.197, 0.376], ["B", "8b", 0.216, 0.457, 0.614]]}}, "values": {"volume_Å3_per_atom": 10.05, "density_g_per_cm3": 7.9, "formation_energy_eV_per_atom": -0.421, "band_gap_eV": 0.0, "magnetic_order": "none"}, "measured": ["Measured at an unlisted temperature: a = 9.598 Å, b = 7.414 Å and c = 11.075 Å (Izvestiya Akademii Nauk SSSR, Neorganicheskie Materialy 26, 2220, 1990; COD 1511616). The relaxed volume is 3.1% smaller. In the measured cell, the relaxed fractional coordinates put every atom within 0.06 Å of its measured place."], "notes_on_the_results": {"notes": ["Relaxed LaNi₁₂B₆: space group Cmc2_1, 38 atoms in the primitive cell, 10.05 Å³ per atom, 7.90 g/cm³", "Neighbours: La has 6 B at 3.05 to 3.27 Å and 18 Ni at 3.06 to 3.35 Å [5 more B at 3.53 to 3.63 Å]. Ni1 has 3 B (2 at 1.98 and 1 at 2.04 Å), 9 Ni at 2.45 to 2.63 Å and 1 La at 3.07 Å. Ni2 has 3 B (2 at 2.07 and 1 at 2.15 Å), 9 Ni at 2.46 to 2.61 Å and 1 La at 3.09 Å [1 more B at 2.74 Å]. Ni3 has 3 B (1 at 2.00, 1 at 2.05 and 1 at 2.09 Å), 8 Ni at 2.42 to 2.69 Å and 2 La at 3.17 and 3.35 Å. Ni4 has 4 B at 1.98 to 2.07 Å, 8 Ni at 2.45 to 2.59 Å and 1 La at 3.11 Å. Ni5 has 3 B (1 at 2.03, 1 at 2.06 and 1 at 2.12 Å), 9 Ni at 2.42 to 2.61 Å and 1 La at 3.06 Å. Ni6 and Ni7 have 4 B at 1.99 to 2.11 Å, 7 Ni at 2.45 to 2.69 Å and 2 La at 3.19 to 3.32 Å [more Ni from 3.30 Å]. B1, B2, B3 and B4 have 7 Ni at 1.98 to 2.15 Å and 1 La at 3.05 to 3.27 Å.", "Formation energy: −0.421 eV per atom, from double hcp La (space group P6_3/mmc), ferromagnetic fcc Ni (space group Fm-3m) and α-rhombohedral B (space group R-3m).", "Magnetism: no moments. No lower state came from starting with parallel or opposed spins.", "Band gap (r²SCAN+D4): none, so it is a metal. The density of states at the Fermi level, averaged over about 0.1 eV, is 0.43 per eV per atom."]}, "run_times": {"this_calculation": ["The learned potential PET-OMat, first guess at the structure, which DFT may not use (38 atoms): 15 s on 4 vCPUs (AMD EPYC).", "r²SCAN+D4 single point, 16 runs: from 21 s (38 atoms, 96 k-points, light settings) to 2.1 min (38 atoms, 96 k-points, spin-polarised, light settings) on 16 vCPUs, summing to 15 min.", "r²SCAN+D4 relaxation (38 atoms, 108 k-points, 5 steps): 39 s on 16 vCPUs (AMD EPYC).", "r²SCAN+D4 single point with band energies (38 atoms, 144 k-points, bands at 129 k-points): 2.0 min on 16 vCPUs (Intel Xeon).", "Together these used 4.6 vCPU-hours."]}}